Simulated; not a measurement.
{"formula": "Sr4Se3S", "space_group": "P4/mmm", "property": "point defect", "of": {"defect": "Sr vacancy", "site": ["Sr", "1b", 0, 0, 0.5]}, "method": {"name": "r²SCAN+rVV10 supercell at one k-point, searched from several starting structures in PBEsol, corrected for its size, and set against HSE06's band edges", "program": "VASP 6.6.1, with our DFT code for the band edges and the permittivity, and pydefect 0.10.1 for the correction", "known_error": "This sort of defect wasn't checked systematically, but donors' levels deeper than 0.1 eV were 0.4 eV from measured ones on average, and anion vacancies' 0.6 eV, and localised holes were up to 0.8 eV too deep; formation energies were 0.5 eV off for Schottky and Frenkel pairs, nearly all in halides, and a like calculation of neutral oxygen vacancies was 0.8 eV off."}, "notes": ["Charges from +4 to −2 were calculated, in a supercell of 48 atoms whose images lie 9.8 Å apart. There, at one mean-value k-point, away from Γ, VASP relaxed 47 defect structures with PBEsol, and then, with r²SCAN+rVV10, the best at each charge that the defect held. A relaxation stops, often at its first step in the second functional, once it is predicted to gain under 4 meV more in the first or 8 meV in the second, and that gain is counted. One that runs out of steps may have up to 50 meV left. The size correction (after Kumagai and Oba) uses a static permittivity of 10.3 to 10.5 by axis. Of three sites it is on the one that is lowest at a charge of −2, by 0.09 and 0.23 eV in PBEsol. Its other charges were started only there, and on another site its levels may differ.", "At a charge of 0 or above, the vacancy's holes can bond the anions around it in many ways. So further starting structures brought those anions together, or moved one towards the empty site. The most promising new structures, if any, were also relaxed in r²SCAN+rVV10, and count where it finds them clearly lower. A still lower one isn't ruled out.", "The remaining notes are on the crystal's structure and ground state.", "The gap in r²SCAN+rVV10 is typically 20 to 30% too narrow, by our tests."], "caution": "Some of these results are doubtful; see the notes after them.", "values": {"host_band_gap_eV": 3.1, "stable_charges": null, "transition_levels": [{"charges": "0/-1", "above_valence_band_eV": null, "below_conduction_band_eV": null}, {"charges": "-1/-2", "above_valence_band_eV": 0.96, "below_conduction_band_eV": 2.14, "kind": "hole localised at the defect"}], "formation_energy_with_fermi_level_at_valence_band_top_eV": {"+2": 2.21, "0": null, "-1": 3.32, "-2": 4.28}, "formation_energy_with_fermi_level_in_mid_gap_eV": 1.18, "growth_for_these_energies": {"favours_the_defect": "most", "chemical_potentials_from_elements_at_0_K_eV": {"Sr": -4.78}, "in_equilibrium_with": ["the phases into which the crystal would decompose, in its place", "elemental Se", "solid SrSe from the Materials Project"]}, "opposite_growth": {"chemical_potentials_from_elements_at_0_K_eV": {"Sr": 0.0}, "in_equilibrium_with": ["the phases into which the crystal would decompose, in its place", "elemental Sr"], "adds_to_formation_energy_eV": 4.78}, "unpaired_electrons": {"-1": 1, "-2": 0}, "capture_of_a_carrier": {"charge_before": -1, "captures": "electron", "zero_phonon_line_eV": 2.14, "relaxation_energy_eV": 0.52, "mean_phonon_energy_meV": 19, "huang_rhys_factor": 27.2, "classical_barrier_to_nonradiative_capture_eV": 1.26, "emission_peak_if_radiative_eV": 1.62, "emission_width_at_300_K_eV": 0.39}}, "structure": {"cell": {"a": 4.377, "c": 12.371}, "sites": [["Sr", "1a", 0, 0, 0], ["Sr", "1b", 0, 0, 0.5], ["Sr", "2h", 0.5, 0.5, 0.2549], ["Se", "1c", 0.5, 0.5, 0], ["Se", "2g", 0, 0, 0.2516], ["S", "1d", 0.5, 0.5, 0.5]], "relaxed_in": "r²SCAN+rVV10", "starting_structure": "a calculated one from the Open Quantum Materials Database"}, "ground_state": {"method": "r²SCAN+rVV10", "program": "our DFT code", "energy_above_hull_meV_per_atom": 8, "magnetic_order": "none"}, "notes_on_the_results": {"notes": ["Aligned by the mean electrostatic potential, HSE06's valence-band top lies 0.33 eV below r²SCAN+rVV10's, and its conduction-band bottom 0.19 eV above r²SCAN+rVV10's, whose gap is 2.58 eV with the supercell's settings. Unless it is said below, a deep level stays put while those edges move, so its depth changes by that edge's shift.", "The level (0/−1) isn't given: a further hole may well be held like the one before it, but this method can't show how deeply. At the level (−1/−2) the hole is localised on a single S (one with 5 Sr neighbours). Its energy is taken from the orbital that it empties, in the distorted cell with that orbital filled, since r²SCAN would spread it out, and moves with the valence-band top from r²SCAN to HSE06.", "At a charge of −2, its 2 nearest Se (at first 3.07 Å away) move about 0.05 Å outwards, and its 4 nearest S (at first 3.09 Å away) move about 0.2 Å outwards. At a charge of +2, one Se atom nearby moves 2.7 Å, into the empty site, and then has 2 S at 2.27 Å. At a charge of −1 the defect has the localised hole. 70% of its orbital is on one S, with 7% on another S nearby. The first S's 5 bonds to Sr, of 2.96 to 3.05 Å, lengthen by between 0.08 and 0.24 Å.", "At a charge of 0 it or the atoms near it can rearrange, but the best such structure that was found misses being stable by 0.50 eV where it comes nearest: one Se atom nearby moves 1.2 Å towards the site, and then has 1 S at 2.29 Å.", "These energies put the crystal 8 meV per atom above its competing phases of other formulas, which is within the functional's error, so it is taken as level with them, which narrows the chemical potentials' range or fixes them.", "At a charge of −1 the defect can capture an electron from the conduction-band bottom, which frees 2.14 eV. The atoms then move, by 3.0 amu^½ Å in mass-weighted distance, and give 0.52 eV to phonons, so the emission peaks at 1.62 eV. Of that relaxation, 0.18 eV is the correction for the cell's size, mostly for the ions' polarisation beyond it. The motion and its forces are only those within the cell. By the forces that set off that motion, the phonons' mean energy is 19 meV, and so the Huang–Rhys factor is 27. That makes the band 0.23 eV wide at half its height in the cold, and 0.39 eV at 300 K. The two states' parabolas cross 1.3 eV up, which is the classical barrier to capture without light. Any error in HSE06's gap passes into these energies. Stiff modes rule the phonons' mean energy, so the Huang–Rhys factor is a lower bound. In our tests in GaN, this method's emission peaks were 0.15 to 0.9 eV too low.", "These further numbers aren't settled. By r²SCAN+rVV10's own states, at +4, +3, +2, +1, 0, −1 and −2, without the trapped one, the metastable (0/−1) lies 0.46 eV above the valence-band top, and (+2/−2) lies 0.52 eV above the valence-band top. A carrier in a wide orbital is counted from its band edge there, and moves with it from r²SCAN to HSE06. The energy of so spread a hole depends on the cell. At its one k-point, the perfect crystal's highest filled level lies 0.23 eV below the valence-band top.", "Whether a charge more positive than 0 is stable isn't known, since that turns on an energy that this method can't give.", "These numbers aren't settled, and are only for information. The charges that came out stable are +2, −1 and −2. With the Fermi level at the valence-band top, the formation energy came out at 2.89 eV at a charge of +4, 2.49 eV at +3, 2.92 eV at +1 and 3.23 eV or less at 0. A bound isn't a run's energy, but that of the next charge with a weakly bound carrier added. Counted from the valence-band top, the runs put the level (+2/−1) at 0.37 eV.", "With the Fermi level less than 0.96 eV below the conduction-band bottom its energy is below zero, so it would form until it had pushed the Fermi level back.", "Only the nearest neighbours are listed, so longer bonds may be left out. HSE06 often makes so wide a gap too narrow, by a few tenths of an eV or, in the widest, by over 2 eV, so levels may lie further from one edge or both than is given, and one just inside the true gap may be missed. The edges' error also passes into the formation energies of charged states, and of those with a shallow or localised carrier.", "Another form of this crystal is 4 meV per atom lower, so this one may be unstable to a distortion that this supercell can't hold."]}, "run_times": {"this_property": ["Our DFT code, r²SCAN single point, 2 runs (8 atoms): 12 s (36 k-points) and 19 s (144 k-points) on 4 vCPUs (Intel Xeon).", "Our DFT code, r²SCAN single point with band energies, 3 runs (8 atoms): from 10 s (36 k-points, bands at 8 k-points) to 16 s (36 k-points, bands at 40 k-points) on 4 vCPUs (Intel Xeon), summing to 39 s.", "Our DFT code, HSE06 single point (8 atoms, 36 k-points): 24 s on 16 vCPUs (Intel Xeon).", "Our DFT code, r²SCAN DFPT Γ-point phonons, permittivity and Born charges with their ground state (8 atoms, 72 k-points, further k-points of its own for the field's response): 55 s on 16 vCPUs (Intel Xeon).", "pydefect, finite-size charge corrections, 54 runs: 2 to 4 s each on 4 vCPUs, summing to 2.2 min.", "Its runs, timed or not, include those on the perfect crystal, and any on an element, but not those behind its hull of competing phases."]}}